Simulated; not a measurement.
{"formula": "Ti2Sn3", "space_group": "Cmce", "property": "surface energy and work function", "of": {"face": "(1 0 0)", "terminations": ["TiSn, with TiSn2 at 1.49 Å beneath it as cut", "TiSn2, with TiSn at 1.49 Å beneath it as cut"]}, "method": {"name": "r²SCAN on a slab", "program": "dft", "known_error": "In our r²SCAN tests, work functions were 0.2 eV too low on average and up to 0.7 (37 faces of 16 crystals), and five elements' mean surface energies within 21% of measurement; compounds' are untested."}, "notes": ["The surface stress is rough: in our test on one face of a metal, it went from 0.8 to 1.9 N/m with the mesh and the thickness.", "The slab's two sides differ, so its energy and stress are their means, and any pair of numbers is in the order of the terminations.", "The slab is bare and stoichiometric. A learned potential (PET-OMat) chose its cut and starting positions, from which r²SCAN relaxed it, with its middle held. A reconstruction may have been missed, and no other thickness was tried.", "The values leave out spin–orbit coupling."], "values": {"mean_surface_energy_J_per_m2": 1.2, "work_function_eV": [3.99, 3.97], "mean_tensile_surface_stress_averaged_over_directions_N_per_m": 0.4, "outer_atoms_move_out_from_slab_middle_A": [{"Ti": -0.3, "Sn": 0.23}, {"Ti": -0.26, "Sn": {"least": -0.25, "greatest": -0.02}}]}, "structure": {"cell": {"a": 5.966, "b": 19.99, "c": 7.022}, "sites": [["Ti", "8e", 0.25, 0.1631, 0.25], ["Ti", "8f", 0, 0.0807, 0.5472], ["Sn", "8e", 0.25, 0.0202, 0.25], ["Sn", "8f", 0, 0.1213, 0.9263], ["Sn", "8f", 0, 0.2244, 0.5713]], "relaxed_in": "r²SCAN", "starting_structure": "a measured one from the Crystallography Open Database", "slab": {"atoms": 80, "thickness_A": 11.9, "surface_cell": {"a": 7.02, "b": 19.99, "gamma": 90.0}}}, "ground_state": {"method": "r²SCAN", "program": "dft", "energy_above_hull_meV_per_atom": 0, "magnetic_order": "none"}, "notes_on_the_results": {"notes": ["The cut breaks 19.9 Ti–Sn (2.84 to 3.10 Å), 17.1 Sn–Sn (2.98 to 3.63 Å) and 5.7 Ti–Ti (2.98 to 3.05 Å) bonds per nm², for the two new faces together.", "Another cut of this face gives 1.18 J/m², as the mean of its two sides."]}, "run_times": {"this_property": ["The learned potential PET-OMat, first guess at the structure, which DFT may not use (20 atoms): 11 s on 4 vCPUs (AMD EPYC).", "The learned potential PET-OMat, screening and relaxations of candidate slabs, 4 runs (at most 112 atoms): from 42 s (1 face) to 3.3 min (15 faces) on 16 vCPUs (AMD EPYC), summing to 5.7 min.", "r²SCAN relaxation in a fixed cell, 4 runs (cell with vacuum): from 63 s (40 atoms, 42 k-points, 5 steps) to 4.7 min (80 atoms, 12 k-points, 6 steps) on 16 vCPUs (AMD EPYC), summing to 13 min.", "r²SCAN single point, 7 runs: from 51 s (40 atoms, 80 k-points, cell with vacuum) to 7.8 min (80 atoms, 24 k-points, cell with vacuum) on 16 vCPUs, summing to 19 min.", "Together these used 10 vCPU-hours.", "These runs were for 4 cuts of its faces together."]}}